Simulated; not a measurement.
{"formula": "KLi3PbO4", "space_group": "P-1", "property": "elastic stiffness", "method": {"name": "r²SCAN, from the stresses under strains of about 1% with the atoms relaxed, at 0 K", "program": "dft", "known_error": "In our tests of r²SCAN on semiconductors and insulators without moments, the bulk modulus was typically 6% from the measured one (167 crystals), and the shear modulus 4%, mostly too high (57)."}, "notes": ["The constants are the independent ones, in Voigt's notation, with x along a and y in the plane of a and b.", "The first three moduli are a polycrystal's, as Hill's means of Reuss's and Voigt's bounds, and they give the sound speeds and the Debye temperature. The hydrostatic bulk modulus is a single crystal's, in the limit of zero pressure. The minimum conductivity is Cahill's estimate of what vibrations alone would carry in the same solid fully disordered, at high temperature, and isn't the crystal's.", "An elastically stable crystal can still have unstable vibrations.", "The values leave out spin–orbit coupling.", "The remaining notes are on the crystal's structure and ground state.", "The gap in r²SCAN is typically 20 to 30% too narrow, by our tests."], "values": {"bulk_modulus_GPa": 67.4, "shear_modulus_GPa": 36.5, "young_modulus_GPa": 92.9, "poisson_ratio": 0.27, "elastically_stable": true, "elastic_constants_GPa": {"C11": 139, "C12": 45.1, "C13": 43.3, "C22": 106, "C23": 43.9, "C33": 111, "C44": 33.9, "C55": 41.8, "C66": 38.0, "C14": 10.7, "C15": -4.1, "C16": -7.4, "C24": 3.1, "C25": -0.8, "C26": -2.4, "C34": 1.8, "C35": -14.0, "C36": -4.8, "C45": 3.7, "C46": -4.3, "C56": 5.0}, "density_g_per_cm3": 4.97, "hydrostatic_bulk_modulus_GPa": 66.0, "bulk_modulus_bounds_GPa": [66.0, 68.9], "shear_modulus_bounds_GPa": [35.5, 37.6], "universal_anisotropy_index": 0.34, "bulk_over_shear_modulus": 1.85, "young_moduli_along_x_y_z_GPa": [110, 81.8, 83.3], "linear_compressibilities_along_x_y_z_per_TPa": [3.95, 5.49, 5.72], "longitudinal_sound_speed_km_per_s": 4.83, "transverse_sound_speed_km_per_s": 2.71, "mean_sound_speed_km_per_s": 3.02, "debye_temperature_K": 389, "minimum_lattice_thermal_conductivity_W_per_m_K": 1.1}, "structure": {"cell": {"a": 5.934, "b": 5.919, "c": 6.942, "alpha": 71.9, "beta": 73.08, "gamma": 88.25}, "sites": [["K", "2i", 0.011, 0.4888, 0.25], ["Li", "2i", 0.1279, 0.0514, 0.0927], ["Li", "2i", 0.1644, 0.0661, 0.5531], ["Li", "2i", 0.4607, 0.6834, 0.8452], ["Pb", "2i", 0.4936, 0.2435, 0.7037], ["O", "2i", 0.1719, 0.8807, 0.3657], ["O", "2i", 0.2328, 0.9397, 0.8327], ["O", "2i", 0.3281, 0.3446, 0.9702], ["O", "2i", 0.3615, 0.3622, 0.4353]], "relaxed_in": "r²SCAN", "starting_structure": "a measured one from the Crystallography Open Database"}, "ground_state": {"method": "r²SCAN", "program": "dft", "energy_above_hull_meV_per_atom": 0, "magnetic_order": "none"}, "run_times": {"this_property": ["r²SCAN relaxation in a fixed cell for the elastic constants, 13 runs (18 atoms, 96 k-points): from 13 s to 37 s (both of those: 5 steps) on 16 vCPUs, summing to 4.3 min."]}}